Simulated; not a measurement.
{"formula": "C14H24AuKN2O6S2", "space_group": "P-1", "property": "Bader charges", "method": {"name": "r²SCAN+rVV10, with Bader's analysis of the density", "program": "our DFT code", "known_error": "In our tests on over 100 crystals, our DFT code's and VASP's mean charges of an element differed by 0.01 e in the median, and by about 0.3 e at most, in perchlorates, where our DFT code's match a calculation with all the electrons."}, "notes": ["Sites are numbered by element in the order of the structure's list, and are given only where an element's atoms differ by 0.05 e or more.", "A Bader charge is not an oxidation state: in a salt it's usually smaller, and in an alloy it also counts how the atoms share the space.", "Our own script averages the atoms' charges, and gives any maximum of the density on a bond between two like atoms of a non-metal or metalloid to those atoms.", "The values leave out spin–orbit coupling.", "The remaining notes are on the crystal's structure and ground state.", "In our tests on compounds of Rh, Ir, Pd, Pt or Au with oxygen or a halogen, the gap in r²SCAN+rVV10 was typically 30 to 50% narrower than HSE06's, which may itself be too wide."], "structure": {"cell": {"a": 7.046, "b": 7.996, "c": 10.222, "alpha": 74.93, "beta": 70.05, "gamma": 72.86}, "sites": [["K", "1a", 0, 0, 0], ["Au", "1h", 0.5, 0.5, 0.5], ["C", "2i", 0.0759, 0.6638, 0.298], ["C", "2i", 0.1034, 0.823, 0.3355], ["C", "2i", 0.1126, 0.4241, 0.8127], ["C", "2i", 0.2309, 0.0822, 0.2393], ["C", "2i", 0.2804, 0.3546, 0.8854], ["C", "2i", 0.3358, 0.1885, 0.103], ["C", "2i", 0.3951, 0.7896, 0.6737], ["O", "2i", 0.079, 0.2801, 0.7733], ["O", "2i", 0.2048, 0.2411, 0.0137], ["O", "2i", 0.2052, 0.927, 0.2103], ["N", "2i", 0.2822, 0.817, 0.7838], ["H", "2i", 0.0304, 0.5102, 0.1164], ["H", "2i", 0.0299, 0.5676, 0.3947], ["H", "2i", 0.0485, 0.0976, 0.614], ["H", "2i", 0.0783, 0.162, 0.2882], ["H", "2i", 0.1605, 0.5237, 0.7184], ["H", "2i", 0.197, 0.7781, 0.4103], ["H", "2i", 0.2235, 0.5976, 0.2306], ["H", "2i", 0.3258, 0.045, 0.3125], ["H", "2i", 0.3166, 0.4679, 0.9067], ["H", "2i", 0.3616, 0.3057, 0.1259], ["H", "2i", 0.4221, 0.2812, 0.8182], ["H", "2i", 0.4881, 0.1108, 0.0517], ["S", "2i", 0.438, 0.2395, 0.4842]], "relaxed_in": "r²SCAN+rVV10", "starting_structure": "a measured one from the Crystallography Open Database"}, "values": {"mean_charges_e": {"K": 0.89, "Au": 0.12, "C": 0.52, "O": -1.13, "N": -1.32, "H": 0.03, "S": 0.23}, "charges_of_unlike_sites_e": {"C1": 0.51, "C2": 0.5, "C3": 0.5, "C4": 0.5, "C5": 0.5, "C6": 0.51, "C7": 0.6}, "mean_basin_volumes_Å3": {"K": 19.4, "Au": 29.0, "C": 7.9, "O": 13.0, "N": 21.8, "H": 6.9, "S": 26.6}}, "ground_state": {"method": "r²SCAN+rVV10", "program": "our DFT code", "energy_above_hull_meV_per_atom": 238, "magnetic_order": "none"}, "notes_on_the_results": {"notes": ["The basins leave out 2% of the cell, where the density is under 0.001 electrons per bohr³."]}, "run_times": {"this_property": ["Our DFT code, r²SCAN+rVV10 single point with Bader charges (50 atoms, 90 k-points): 34 s on 16 vCPUs (AMD EPYC)."]}}